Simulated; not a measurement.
{"formula": "La3Ni2Rh2Ge4", "space_group": "Immm", "property": "relaxed structure and formation energy", "method": {"name": "r²SCAN", "program": "dft", "known_error": "On alloys and other crystals with few anions or none in our tests, it missed measured formation enthalpies by 0.05 eV per atom and volumes by 1.5% on average. Its competing phases and elements may have used any of our builds. Put on one zero, their energies agreed within 0.13 meV per atom in nine of ten, but about one magnetic run in fifty ended in another state."}, "notes": ["A learned potential took the relaxation's first steps, and DFT finished it. No distortion of lower symmetry was looked for, except any that an order of spins or orbitals brings, so the crystal may be unstable against one.", "The hull is built from a list of measured and predicted phases of these elements, in the same method. Most of those were relaxed by a learned potential and then loosely by DFT, which in a few left the potential's cell as it was.", "In our tests the cohesive energies of 22 transition metals missed by 0.4 eV per atom on average, and a compound carries its elements' errors in proportion.", "The states at the Fermi level are averaged over about 0.1 eV.", "A label such as La1 counts that element's sites, in the structure's order.", "The formation energy is relative to double hcp La, ferromagnetic fcc Ni, fcc Rh and diamond Ge.", "Our list of phases has no other structure of this formula, so none was compared."], "values": {"formation_energy_eV_per_atom": -0.883, "energy_above_hull_meV_per_atom": 0, "cohesive_energy_eV_per_atom": 5.2, "band_gap_eV": 0.0, "states_at_fermi_level_per_eV_per_atom": 0.55, "unenhanced_sommerfeld_coefficient_mJ_per_K2_per_mol_of_atoms": 1.3, "density_g_per_cm3": 7.83, "volume_Å3_per_atom": 19.87, "magnetic_order": "none", "dimensions_of_bonding": 3, "is_polar": false, "nearest_neighbours_Å": {"Ni–Ge": 2.39, "Rh–Ge": 2.49, "La–Ge": 3.12, "La–Ni": 3.21}, "neighbours": {"La1": "4 Ni at 3.21 Å and 8 Ge at 3.25 Å", "La2": "6 Ge (2 at 3.12 and 4 at 3.23 Å), 4 Ni at 3.21 Å and 4 Rh (2 at 3.29 and 2 at 3.33 Å)", "Rh": "4 Ge (2 at 2.49 and 2 at 2.50 Å), 4 Rh at 2.99 Å and 4 La (2 at 3.29 and 2 at 3.33 Å)", "Ni": "3 Ge at 2.39 Å and 6 La at 3.21 Å", "Ge1": "2 Ni at 2.39 Å, 1 Ge at 2.58 Å and 6 La (2 at 3.12 and 4 at 3.25 Å)", "Ge2": "1 Ni at 2.39 Å, 4 Rh (2 at 2.49 and 2 at 2.50 Å) and 4 La at 3.23 Å"}, "lowest_mixture_of_other_formulas": [{"formula": "LaNiGe", "space_group": "I4_1md", "share_of_atoms": 0.364, "formation_energy_eV_per_atom": -0.765, "structure_is_by_analogy": true}, {"formula": "La3Rh4Ge4", "space_group": "Immm", "share_of_atoms": 0.333, "formation_energy_eV_per_atom": -0.993, "structure_is_from": "the Materials Project"}, {"formula": "LaNiRhGe2", "space_group": "P4/nmm", "share_of_atoms": 0.303, "formation_energy_eV_per_atom": -0.864, "structure_is_by_analogy": true}], "energy_above_that_mixture_meV_per_atom": -12}, "structure": {"cell": {"a": 4.232, "b": 4.215, "c": 24.514}, "sites": [["La", "2a", 0, 0, 0], ["La", "4j", 0.5, 0, 0.3539], ["Rh", "4i", 0, 0, 0.2491], ["Ni", "4j", 0.5, 0, 0.0982], ["Ge", "4i", 0, 0, 0.4473], ["Ge", "4j", 0.5, 0, 0.1958]], "relaxed_in": "r²SCAN", "before_relaxation": {"source": "a guess, made by putting other elements into a known structure and scaling its cell", "space_group": "Immm", "cell": {"a": 4.127, "b": 4.317, "c": 25.197}, "sites": [["La", "2a", 0, 0, 0], ["La", "4j", 0.5, 0, 0.3528], ["Rh", "4i", 0, 0, 0.2506], ["Ni", "4j", 0.5, 0, 0.0991], ["Ge", "4i", 0, 0, 0.4504], ["Ge", "4j", 0.5, 0, 0.1984]]}}, "notes_on_the_results": {"notes": ["No lower state came from starting with parallel or opposed spins."]}, "run_times": {"relaxation_and_ground_state": ["The learned potential PET-OMat, first guess at the structure, which DFT may not use (11 atoms): 8 s on 4 vCPUs (AMD EPYC).", "r²SCAN single point, 8 runs (11 atoms): from 15 s (144 k-points, spin-polarised, light settings) to 49 s (400 k-points) on 4 vCPUs, summing to 4.2 min.", "r²SCAN single point, 4 runs (22 atoms, spin-polarised, light settings): from 18 s (72 k-points) to 56 s (100 k-points) on 16 vCPUs (Intel Xeon), summing to 2.7 min.", "r²SCAN relaxation (11 atoms, 200 k-points, 6 steps): 26 s on 16 vCPUs (Intel Xeon).", "r²SCAN single point with band energies (11 atoms, 200 k-points, bands at 174 k-points): 25 s on 16 vCPUs (Intel Xeon).", "Together these used 74 vCPU-minutes."]}}